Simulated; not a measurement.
{"formula": "Ga2GeO5", "space_group": "Cmcm", "property": "self-trapping of a carrier as a small polaron", "of": {"carrier": "electron"}, "method": {"name": "r²SCAN supercell at one k-point, searched from several distortions in PBEsol, with the carrier's self-interaction avoided by taking its energy from an orbital of the distorted, neutral cell and its forces from a run with a twentieth of it, and corrected for the cell's size", "program": "VASP 6.6.1, with our DFT code for the permittivities, and pydefect 0.10.1 for the correction", "known_error": "In 34 cases in oxides and halides, of which only three were free holes, it agreed with measurement on whether a carrier traps itself."}, "notes": ["A starting distortion around a single atom was calculated for Ge and Ga, and for no other element.", "Only a few of the crystal's bonds and sites were distorted, so a trap elsewhere isn't ruled out.", "The remaining notes are on the crystal's structure and ground state.", "The gap in r²SCAN is typically 20 to 30% too narrow, by our tests."], "structure": {"cell": {"a": 3.65, "b": 9.767, "c": 9.594}, "sites": [["Ga", "8f", 0, 0.133, 0.0678], ["Ge", "4c", 0, 0.8149, 0.25], ["O", "4c", 0, 0.2566, 0.25], ["O", "8f", 0, 0.0549, 0.6157], ["O", "8f", 0, 0.3112, 0.589]], "relaxed_in": "r²SCAN", "starting_structure": "a calculated one from the Alexandria database"}, "values": {"trapping_energy_eV": 0.0}, "ground_state": {"method": "r²SCAN", "program": "our DFT code", "energy_above_hull_meV_per_atom": 56, "magnetic_order": "none"}, "notes_on_the_results": {"notes": ["The supercell has 80 atoms, and its images lie 9.6 Å apart. In that cell, at one mean-value k-point, away from Γ, VASP relaxed three starting distortions with PBEsol, in which none bound the electron, and then the likeliest that hadn't stayed localised with r²SCAN. In r²SCAN, at that k-point, the undistorted cell's lowest empty orbital is 46% on O, 33% on Ga and 21% on Ge, counting only what lies within spheres about the atoms, which would miss much of it if it is s-like.", "No self-trapped electron was found. Held on a single Ge (one with 6 O neighbours), it costs 0.7 eV more than a free one in PBEsol. From the likeliest other starting structure it spread too far to count as localised in both functionals, even when the forces that it exerts on the atoms were artificially increased. So the trapping energy is given as 0. A large polaron, wider than the cell, isn't ruled out."]}, "run_times": {"this_property": ["Our DFT code, r²SCAN single point (16 atoms, 81 k-points): 7 s on 4 vCPUs (AMD EPYC).", "Our DFT code, r²SCAN DFPT Γ-point phonons, permittivity and Born charges with their ground state (16 atoms, 81 k-points, further k-points of its own for the field's response): 37 s on 16 vCPUs (AMD EPYC).", "pydefect, finite-size charge corrections, 2 runs: 5 to 7 s each on 4 vCPUs (AMD EPYC)."]}}